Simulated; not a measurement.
{"formula": "Zr6ZnS2", "space_group": "Pnnm", "property": "relaxed structure and formation energy", "method": {"name": "r²SCAN", "program": "dft", "known_error": "On compounds other than oxides and halides in our tests, it missed measured formation enthalpies by 0.06 eV per atom and volumes by 1.6% on average. Its competing phases and elements may have used any of our builds. Put on one zero, their energies agreed within 0.13 meV per atom in nine of ten, but about one magnetic run in fifty ended in another state."}, "notes": ["A learned potential took the relaxation's first steps, and DFT finished it. No distortion of lower symmetry was looked for, except any that an order of spins or orbitals brings, so the crystal may be unstable against one.", "The hull is built from a list of measured and predicted phases of these elements, in the same method. Most of those were relaxed by a learned potential and then loosely by DFT, which in a few left the potential's cell as it was.", "In our tests the cohesive energies of 22 transition metals missed by 0.4 eV per atom on average, and a compound carries its elements' errors in proportion.", "The states at the Fermi level are averaged over about 0.1 eV.", "A label such as Zr1 counts that element's sites, in the structure's order.", "Our list of phases has no other structure of this formula, so none was compared."], "values": {"formation_energy_eV_per_atom": -0.921, "energy_above_hull_meV_per_atom": 0, "cohesive_energy_eV_per_atom": 5.54, "band_gap_eV": 0.0, "states_at_fermi_level_per_eV_per_atom": 0.69, "unenhanced_sommerfeld_coefficient_mJ_per_K2_per_mol_of_atoms": 1.63, "density_g_per_cm3": 6.41, "volume_Å3_per_atom": 19.49, "magnetic_order": "none", "dimensions_of_bonding": 3, "is_polar": false, "nearest_neighbours_Å": {"Zr–S": 2.62, "Zr–Zn": 2.74}, "neighbours": {"Zr1": "2 S at 2.76 and 2.84 Å, 1 Zn at 2.93 Å and 11 Zr at 3.16 to 3.60 Å", "Zr2": "2 Zn at 2.74 Å, 1 S at 2.76 Å and 11 Zr at 3.09 to 3.62 Å", "Zr3": "3 S (1 at 2.62 and 2 at 2.67 Å), 2 Zn at 2.75 Å and 9 Zr at 3.20 to 3.62 Å", "Zr4": "2 S at 2.65 Å, 2 Zn at 2.83 Å and 10 Zr at 3.16 to 3.60 Å", "Zr5": "3 S (1 at 2.67 and 2 at 2.76 Å), 10 Zr at 3.09 to 3.64 Å and 1 Zn at 3.20 Å", "Zr6": "4 S at 2.67 Å, 1 Zn at 3.10 Å and 11 Zr at 3.22 to 3.64 Å", "Zn": "9 Zr at 2.74 to 3.20 Å", "S1": "8 Zr (4 at 2.67, 3 at 2.76 and 1 at 2.84 Å)", "S2": "7 Zr at 2.62 to 2.76 Å"}, "shortest_distances_of_other_pairs_Å": {"Zn–Zn": 3.6}, "lowest_mixture_of_other_formulas": [{"formula": "Zr2S", "space_group": "Pnnm", "share_of_atoms": 0.533, "formation_energy_eV_per_atom": -1.25, "structure_is_from": "the Materials Project"}, {"formula": "Zr9S2", "space_group": "I4_1/amd", "share_of_atoms": 0.244, "formation_energy_eV_per_atom": -0.687, "structure_is_from": "the Materials Project"}, {"formula": "ZrZn", "space_group": "Pm-3m", "share_of_atoms": 0.222, "formation_energy_eV_per_atom": -0.322, "structure_is_from": "the Materials Project"}], "energy_above_that_mixture_meV_per_atom": -15}, "structure": {"cell": {"a": 12.641, "b": 15.407, "c": 3.603}, "sites": [["Zr", "4g", 0.0223, 0.1058, 0], ["Zr", "4g", 0.0847, 0.5753, 0], ["Zr", "4g", 0.3153, 0.7143, 0], ["Zr", "4g", 0.3412, 0.4732, 0], ["Zr", "4g", 0.3845, 0.9142, 0], ["Zr", "4g", 0.4067, 0.2486, 0], ["Zn", "4g", 0.2532, 0.0917, 0], ["S", "4g", 0.0566, 0.2878, 0], ["S", "4g", 0.189, 0.8491, 0]], "relaxed_in": "r²SCAN", "before_relaxation": {"source": "a guess, made by putting other elements into another crystal's structure, and relaxing or resizing it with learned potentials", "space_group": "Pnnm", "cell": {"a": 12.691, "b": 15.443, "c": 3.576}, "sites": [["Zr", "4g", 0.0233, 0.1061, 0], ["Zr", "4g", 0.0796, 0.5772, 0], ["Zr", "4g", 0.3109, 0.7104, 0], ["Zr", "4g", 0.3414, 0.4745, 0], ["Zr", "4g", 0.3792, 0.9129, 0], ["Zr", "4g", 0.4122, 0.2484, 0], ["Zn", "4g", 0.2574, 0.0867, 0], ["S", "4g", 0.0634, 0.2873, 0], ["S", "4g", 0.1869, 0.8476, 0]]}}, "notes_on_the_results": {"notes": ["Through its 1 to 4 S, each Zr shares a face with 0 to 1 Zr, edges with 0 to 7 Zr, and corners with 7 to 15 Zr (Zr–S–Zr 69 to 144°). That count leaves out Zn.", "The formation energy is relative to ω-Zr (lower in r²SCAN than its usual form), hcp Zn and orthorhombic S₈.", "The relaxed crystal is itself among the listed phases, one built by analogy with a form of Zr₆FeS₂.", "No lower state came from starting with parallel or opposed spins."]}, "run_times": {"relaxation_and_ground_state": ["The learned potential PET-MAD, first guess at the structure, which DFT may not use (36 atoms): 18 s on 4 vCPUs (Intel Xeon).", "r²SCAN single point, 17 runs: from 13 s (36 atoms, 60 k-points, light settings) to 4.5 min (72 atoms, 36 k-points, spin-polarised, light settings) on 16 vCPUs (Intel Xeon), summing to 18 min.", "r²SCAN relaxation (36 atoms, 72 k-points, 7 steps): 75 s on 16 vCPUs (Intel Xeon).", "r²SCAN single point with band energies (36 atoms, 64 k-points, bands at 97 k-points): 83 s on 16 vCPUs (Intel Xeon).", "Together these used 5.6 vCPU-hours."]}}